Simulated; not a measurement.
{"formula": "Ni2PtGa", "space_group": "P4/mmm", "property": "electric field gradients and quadrupole couplings", "method": {"name": "r²SCAN", "program": "our DFT code", "known_error": "These runs use our DFT code's usual PAW data, as the ground state did."}, "notes": ["The gradients are for atoms at rest. Vzz is the tensor's principal value of largest size. A coupling is the size of eQVzz/h, for the isotope's tabulated quadrupole moment Q (Stone, IAEA, INDC(NDS)-0833, 2021).", "Spin–orbit coupling is left out, which can move the gradients at and beside Pt. In our tests it moved some heavy elements' by next to nothing, and Bi's in Bi₂Se₃ by over half.", "We haven't compared a gradient at Pt with measurement, so the known error doesn't cover it.", "The gradients are those of the magnetic state, whose order, uneven filling of the orbitals or slight distortion can give a site a gradient or an asymmetry that the structure's symmetry forbids. Where it makes a site's atoms differ, the largest is given. An NQR line leaves out the hyperfine field of that order, which would split it.", "The remaining notes are on the crystal's structure and ground state.", "r²SCAN can give a metal moments that are too large, or that the real one lacks, and can choose the wrong order."], "caution": "Some of these results are doubtful; see the notes after them.", "values": {"sites": {"Ni": {"Vzz_1e21_V_per_m2": 1.06, "asymmetry": 0.23, "isotope": "61Ni", "quadrupole_coupling_size_MHz": 4.15, "highest_NQR_line_MHz": 2.09}, "Pt": {"Vzz_1e21_V_per_m2": -19.0, "asymmetry": 0.0, "Vzz_axis": "along c"}, "Ga": {"Vzz_1e21_V_per_m2": 1.86, "asymmetry": 0.0, "isotope": "69Ga", "quadrupole_coupling_size_MHz": 7.71, "highest_NQR_line_MHz": 3.86}}}, "structure": {"cell": {"a": 3.662, "c": 3.727}, "sites": [["Ni", "2e", 0, 0.5, 0.5], ["Pt", "1a", 0, 0, 0], ["Ga", "1c", 0.5, 0.5, 0]], "relaxed_in": "r²SCAN", "starting_structure": "a calculated one from the Materials Project"}, "ground_state": {"method": "r²SCAN", "program": "our DFT code", "energy_above_hull_meV_per_atom": 0, "magnetic_order": "ferromagnetic"}, "notes_on_the_results": {"notes": ["By Löwdin's projections in our DFT code, Pt's d orbitals hold 9.01 electrons, and dxy + dx²−y² − (dxz + dyz)/2 − dz² is −0.04, with z along the axis of Vzz. These counts move charge from anions to cations, so they compare only between sites with like neighbours, and to about 0.03 electron. A positive imbalance makes Vzz more positive, but uneven p orbitals, which aren't counted, often outweigh it.", "The gradient at Pt is what is left of large parts that cancel.", "The gradient at Ni is less sure than the known error says. In our repeats of gradients over 0.3 × 10²¹ V/m² that passed our other checks, our DFT code's and VASP's sizes differed by over a quarter at 17 of 48 sites of Ni, against 4% of the sites of most other elements.", "At Ni and Ga, a coarser mesh of k-points may change the gradient by up to a quarter, or by 0.04 × 10²¹ V/m² where it is small."]}, "run_times": {"this_property": ["Our DFT code, r²SCAN single point with electric field gradients (4 atoms, 20,102 k-points, spin-polarised): 37 s on 16 vCPUs (Intel Xeon).", "Our DFT code, r²SCAN single point with electric field gradients on a coarser k-mesh as a check (4 atoms, 7,680 k-points, spin-polarised): 97 s on 4 vCPUs (Intel Xeon).", "Our DFT code, r²SCAN single point (4 atoms, 4,056 k-points, spin-polarised): 79 s on 4 vCPUs (AMD EPYC).", "Together these used 22 vCPU-minutes."]}}